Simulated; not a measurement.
{"material": "amorphous SiO₂/largely crystalline HfO₂ with an oxide layer of 75% Dy and 25% Ce", "family": "dipole layers between amorphous silica and largely crystalline hafnia", "design": {"dopant": "Ce", "codopant": "Dy", "share": 75}, "added_cations_1e14_per_cm2": {"Ce": 1.81, "Dy": 5.44}, "method": "Learned potentials made this structure. NEP89 quenched the two films, and PET-MAD relaxed them, and then, with every mass set to 25 u, melted the middle of the stack at 5000 K, held it at 3200 K for 4.5 ps, cooled it to 1400 K in 9 ps and then to 100 K, and relaxed it. r²SCAN in our DFT code at 500 eV (PAW, Γ point, dipole correction) then relaxed it for up to 12 steps, towards 0.12 eV/Å. Atoms tagged 0 stayed where the potentials put them, and those tagged 2 moved as one body. The undoped stacks' and crystalline oxides' values were calculated beforehand in our DFT code, with the same PAW files. A threshold shift is the vacuum step of a blank, which is the same stack with a layer of HfO₂, less this stack's. The learned potential is poor for open 4f shells, so it melted Y in place of Dy, and only the DFT relaxation tells the two apart. There Dy is trivalent, with its 4f electrons held in the core, so their levels are left out of the gap.", "check_against_measurements": "This method missed its check: for six elements, differences between mean shifts were 0.32 V off, where 0.25 was allowed and predicting no change gives 0.44. That supports a large change's direction, and not its size. The other quantities are unchecked. No measured shift was compared for Ce. Measured with Dy alone, in other stacks: about −0.25 V from a 1 nm cap, of which an unknown share reached the interface (Van Elshocht et al., Journal of Vacuum Science and Technology B 27, 209, 2009).", "limits": "There is no silicon channel, gate metal or fixed charge, and the layer was put at the interface by hand. The potentials have no explicit long-range electrostatics. PET-MAD's energies favour large dipoles more than r²SCAN's do, so it probably exaggerates differences between layers. The slab's free faces can set its gap. The melt's height is fixed by an assumed volume for each oxide, which the added thickness mostly repeats.", "note": "This is one small glass. Its step scatters from glass to glass by 0.6 to 1.2 V, depending on the layer, so only the mean of many is a prediction. A state's shares are as our DFT code divides it among the atoms, and another division would give other shares.", "caution": "Some of these results are doubtful; see the notes after them.", "zero_of_the_shifts": "The blank only adds HfO₂ to HfO₂, which should shift nothing, yet its vacuum step lies 0.26 ± 0.05 V from that of the stack with no layer, for an unknown cause. So the zero of these shifts is unsure by about that much, and those from the blank were mostly more negative than the measured ones.", "threshold_shift_of_all_cells_V": {"mean": -0.515, "standard_error": 0.065, "cells": 123, "mean_from_the_stack_with_no_layer": -0.246}, "r2SCAN": {"vacuum_step_hafnia_less_silica_eV": -1.33, "slab_gap_eV": 1.543, "highest_filled_state_shares": {"O": 0.95, "Si": 0.0, "Hf": 0.05, "Dy": 0.0, "Ce": 0.0}, "lowest_empty_state_shares": {"O": 0.04, "Si": 0.0, "Hf": 0.0, "Dy": 0.0, "Ce": 0.95}, "threshold_shift_V": -0.494, "largest_force_left_eV_per_angstrom": 0.074, "dopants": {"Ce": {"effective_coordination_number": 5.88, "oxygen_bond_angstrom": 2.277, "share_of_its_oxygens_on_Si": 0.08, "share_of_its_oxygens_on_Hf": 0.83}, "Dy": {"effective_coordination_number": 5.28, "oxygen_bond_angstrom": 2.246, "share_of_its_oxygens_on_Si": 0.42, "share_of_its_oxygens_on_Hf": 0.65}}, "Si_O_Si_bridges": 43, "oxygens_on_one_Si": 10, "O_O_bonds": 0}, "structure_from_the_learned_potentials": {"cell_angstrom": [10.5, 10.5, 29.0], "elements": "O Si O O O O O O Si Si O O O Si O O O Si O O Si O O O Si Si O Si Si Si Si O O O O O O Si Si O Si O Si O O O O O Si Si O O O Si O O O Si O O Si O Si O O Si Si O O O O O Hf O O O Hf O O O O O O O O O Hf O Hf O O O O O O O Hf O O O O O Hf O Hf O O O Hf O Hf Hf Hf O O O Hf O Hf Hf O O O Hf Hf O Hf O Hf O O Hf O O O Hf O Hf Hf Hf O Hf O O O O Dy O O Dy Ce O O Dy Dy O Ce O O O O Dy Dy O O", "tags": "110000110001111101010001101100011000100010010101110001001001010101101000212111222211222212122122111221111212222212121111211221222122111112122111111111111111111111111", "positions_angstrom": [[0.119, 4.303, 11.88], [0.822, 1.085, 9.173], [7.84, 9.416, 5.567], [8.157, 5.403, 7.356], [1.144, 0.239, 5.814], [3.814, 4.537, 5.554], [6.564, 8.884, 10.284], [6.709, 0.895, 9.621], [5.002, 1.686, 6.089], [2.759, 5.348, 6.517], [5.724, 2.92, 5.343], [3.256, 9.025, 11.681], [4.329, 10.206, 9.573], [3.214, 10.316, 10.761], [8.125, 4.763, 12.543], [8.402, 8.882, 12.259], [7.448, 3.324, 8.865], [9.254, 5.163, 11.468], [1.737, 1.59, 7.936], [1.749, 0.117, 10.096], [8.158, 5.497, 5.729], [0.932, 2.723, 5.616], [3.029, 6.828, 5.935], [9.097, 4.95, 9.843], [9.804, 8.27, 11.695], [9.995, 9.21, 8.619], [9.955, 8.681, 10.141], [0.22, 2.662, 11.672], [6.322, 9.556, 6.133], [4.019, 7.942, 6.551], [8.679, 4.283, 8.406], [5.035, 5.572, 9.972], [9.717, 6.677, 11.728], [1.177, 5.092, 6.416], [6.14, 9.698, 7.751], [0.122, 8.522, 5.571], [0.464, 2.348, 10.118], [4.744, 5.787, 8.413], [5.435, 4.437, 5.798], [9.903, 0.354, 8.669], [4.835, 4.288, 10.985], [5.652, 0.36, 5.473], [0.051, 3.935, 6.194], [3.761, 2.843, 13.819], [9.838, 3.474, 7.588], [5.27, 3.001, 10.103], [8.956, 8.503, 7.607], [3.607, 1.128, 11.683], [1.005, 8.294, 14.248], [6.215, 2.307, 9.007], [4.578, 7.365, 7.988], [5.369, 8.294, 5.719], [9.338, 4.465, 5.24], [6.816, 8.759, 11.879], [8.583, 6.984, 5.328], [2.973, 9.179, 6.46], [1.528, 2.44, 12.664], [1.333, 9.26, 6.417], [5.412, 1.902, 7.634], [3.305, 3.83, 11.418], [9.041, 8.372, 5.985], [6.148, 7.409, 12.489], [1.845, 1.586, 6.316], [2.384, 9.008, 14.678], [5.596, 4.886, 7.36], [3.166, 2.495, 12.381], [5.913, 10.015, 9.31], [3.397, 1.702, 5.906], [0.457, 8.705, 12.753], [3.217, 5.222, 8.1], [0.969, 8.95, 7.974], [6.674, 5.241, 5.099], [6.391, 7.742, 23.474], [7.713, 6.401, 15.036], [10.348, 6.004, 23.848], [5.462, 5.988, 18.2], [10.499, 7.594, 19.608], [6.768, 1.01, 19.368], [2.289, 9.5, 23.895], [5.094, 9.492, 23.844], [2.608, 4.245, 22.071], [10.388, 4.256, 21.885], [3.93, 9.409, 20.313], [4.122, 2.53, 20.292], [2.29, 5.994, 23.889], [7.864, 0.746, 22.084], [6.39, 0.743, 23.471], [7.536, 9.496, 23.901], [7.823, 2.568, 18.455], [10.395, 0.747, 21.888], [3.808, 1.632, 16.231], [10.34, 2.507, 23.839], [2.614, 0.745, 22.08], [9.424, 7.276, 17.935], [5.145, 7.737, 21.886], [7.866, 7.75, 22.09], [5.261, 2.637, 15.322], [10.347, 8.688, 15.364], [9.136, 4.226, 18.141], [5.137, 4.242, 21.878], [2.284, 2.499, 23.89], [3.198, 0.866, 18.488], [4.75, 0.662, 19.731], [6.83, 7.934, 19.343], [2.358, 2.509, 17.412], [10.396, 7.761, 21.895], [6.749, 2.383, 16.819], [7.86, 4.251, 22.078], [3.728, 5.994, 22.361], [7.531, 2.496, 23.89], [8.978, 6.0, 22.374], [1.14, 4.248, 23.468], [9.964, 10.477, 16.353], [5.143, 0.738, 21.883], [3.582, 7.763, 17.665], [5.093, 5.988, 23.84], [4.787, 7.783, 19.36], [9.208, 2.476, 20.242], [10.448, 4.259, 19.709], [7.503, 9.721, 18.63], [5.089, 2.495, 23.837], [9.001, 9.602, 20.159], [1.053, 2.597, 19.08], [1.146, 7.75, 23.478], [1.141, 0.749, 23.473], [3.976, 6.084, 20.265], [3.73, 9.495, 22.367], [7.536, 5.993, 23.899], [8.974, 2.5, 22.365], [2.234, 4.174, 16.091], [10.346, 9.508, 23.859], [3.724, 2.496, 22.36], [0.854, 9.438, 19.192], [5.388, 9.723, 18.263], [6.749, 4.0, 19.373], [6.238, 5.842, 13.795], [5.049, 9.814, 15.327], [6.386, 4.244, 23.466], [0.008, 0.671, 19.731], [8.982, 9.5, 22.379], [2.615, 7.748, 22.083], [4.822, 4.345, 19.682], [9.229, 0.858, 18.149], [9.113, 5.998, 20.286], [1.056, 6.656, 14.43], [5.554, 4.577, 15.388], [9.649, 6.393, 15.781], [9.098, 0.978, 14.995], [9.453, 1.981, 12.31], [7.121, 10.366, 14.718], [3.51, 9.94, 16.756], [10.02, 4.324, 14.935], [1.044, 5.922, 19.375], [7.674, 5.983, 18.635], [1.431, 4.455, 14.102], [6.614, 1.897, 14.129], [3.954, 5.776, 16.576], [3.804, 3.899, 18.027], [1.205, 0.91, 16.657], [8.006, 9.604, 16.712], [4.529, 6.738, 14.599], [8.564, 2.963, 13.952], [4.282, 8.682, 13.502], [5.542, 4.607, 12.37], [6.113, 9.877, 12.801]]}, "structure_after_r2SCAN": {"cell_angstrom": [10.5, 10.5, 29.0], "elements": "O Si O O O O O O Si Si O O O Si O O O Si O O Si O O O Si Si O Si Si Si Si O O O O O O Si Si O Si O Si O O O O O Si Si O O O Si O O O Si O O Si O Si O O Si Si O O O O O Hf O O O Hf O O O O O O O O O Hf O Hf O O O O O O O Hf O O O O O Hf O Hf O O O Hf O Hf Hf Hf O O O Hf O Hf Hf O O O Hf Hf O Hf O Hf O O Hf O O O Hf O Hf Hf Hf O Hf O O O O Dy O O Dy Ce O O Dy Dy O Ce O O O O Dy Dy O O", "tags": "110000110001111101010001101100011000100010010101110001001001010101101000212111222211222212122122111221111212222212121111211221222122111112122111111111111111111111111", "positions_angstrom": [[-0.079, 4.298, 11.801], [0.781, 1.129, 9.134], [7.84, 9.416, 5.567], [8.157, 5.403, 7.356], [1.144, 0.239, 5.814], [3.814, 4.537, 5.554], [6.452, 8.848, 10.263], [6.709, 0.877, 9.622], [5.002, 1.686, 6.089], [2.759, 5.348, 6.517], [5.724, 2.92, 5.343], [3.16, 8.968, 11.505], [4.287, 10.295, 9.53], [3.157, 10.331, 10.707], [7.896, 4.776, 12.43], [8.346, 8.988, 12.152], [7.448, 3.324, 8.865], [9.076, 5.201, 11.422], [1.737, 1.59, 7.936], [1.683, 0.215, 10.118], [8.158, 5.497, 5.729], [0.932, 2.723, 5.616], [3.029, 6.828, 5.935], [9.02, 5.034, 9.804], [9.702, 8.275, 11.64], [9.995, 9.21, 8.619], [9.942, 8.616, 10.097], [0.009, 2.674, 11.46], [6.322, 9.556, 6.133], [4.019, 7.942, 6.551], [8.679, 4.283, 8.406], [5.009, 5.559, 9.972], [9.501, 6.695, 11.774], [1.177, 5.092, 6.416], [6.14, 9.698, 7.751], [0.122, 8.522, 5.571], [0.355, 2.47, 9.921], [4.744, 5.787, 8.413], [5.435, 4.437, 5.798], [9.903, 0.354, 8.669], [4.728, 4.251, 10.925], [5.652, 0.36, 5.473], [0.051, 3.935, 6.194], [3.334, 3.053, 13.663], [9.838, 3.474, 7.588], [5.281, 2.979, 10.106], [8.956, 8.503, 7.607], [3.538, 1.083, 11.736], [0.842, 8.124, 14.121], [6.225, 2.292, 9.004], [4.578, 7.365, 7.988], [5.369, 8.294, 5.719], [9.338, 4.465, 5.24], [6.769, 8.768, 11.851], [8.583, 6.984, 5.328], [2.973, 9.179, 6.46], [1.312, 2.36, 12.409], [1.333, 9.26, 6.417], [5.412, 1.902, 7.634], [3.165, 3.758, 11.176], [9.041, 8.372, 5.985], [6.217, 7.387, 12.519], [1.845, 1.586, 6.316], [2.238, 8.806, 14.528], [5.596, 4.886, 7.36], [2.952, 2.493, 12.203], [5.87, 10.024, 9.299], [3.397, 1.702, 5.906], [0.4, 8.651, 12.646], [3.217, 5.222, 8.1], [0.969, 8.95, 7.974], [6.674, 5.241, 5.099], [5.946, 7.698, 23.015], [7.512, 6.03, 15.25], [9.902, 5.96, 23.388], [5.044, 5.978, 17.824], [10.085, 7.573, 19.206], [6.415, 0.986, 18.984], [1.844, 9.456, 23.435], [4.648, 9.447, 23.384], [2.162, 4.2, 21.611], [9.943, 4.211, 21.425], [3.512, 9.38, 19.866], [3.736, 2.501, 19.852], [1.844, 5.95, 23.429], [7.418, 0.701, 21.624], [5.944, 0.699, 23.011], [7.09, 9.452, 23.441], [7.488, 2.484, 18.037], [9.949, 0.703, 21.428], [3.357, 1.577, 15.83], [9.894, 2.463, 23.379], [2.168, 0.701, 21.62], [9.074, 7.263, 17.545], [4.699, 7.693, 21.426], [7.421, 7.706, 21.63], [4.883, 2.656, 15.095], [10.188, 8.502, 15.217], [8.813, 4.197, 17.609], [4.692, 4.197, 21.418], [1.838, 2.455, 23.43], [2.811, 0.849, 18.134], [4.397, 0.631, 19.326], [6.466, 7.847, 18.896], [1.978, 2.464, 17.071], [9.951, 7.717, 21.435], [6.402, 2.007, 16.407], [7.415, 4.207, 21.618], [3.282, 5.95, 21.902], [7.085, 2.452, 23.43], [8.533, 5.956, 21.914], [0.694, 4.204, 23.008], [9.64, 10.332, 16.02], [4.697, 0.694, 21.423], [3.166, 7.723, 17.342], [4.647, 5.943, 23.38], [4.426, 7.735, 19.017], [8.773, 2.456, 19.773], [10.011, 4.269, 19.275], [7.125, 9.655, 18.262], [4.643, 2.451, 23.377], [8.613, 9.528, 19.74], [0.654, 2.547, 18.719], [0.7, 7.706, 23.018], [0.695, 0.704, 23.013], [3.553, 6.009, 19.812], [3.284, 9.451, 21.907], [7.09, 5.948, 23.439], [8.528, 2.456, 21.905], [1.766, 4.234, 15.932], [9.9, 9.464, 23.399], [3.279, 2.451, 21.9], [0.443, 9.414, 18.722], [5.026, 9.678, 17.903], [6.389, 3.968, 18.802], [6.114, 5.776, 13.761], [4.679, 9.819, 15.105], [5.94, 4.2, 23.006], [-0.336, 0.664, 19.294], [8.537, 9.456, 21.919], [2.169, 7.703, 21.623], [4.484, 4.293, 19.252], [8.87, 0.808, 17.739], [8.676, 5.921, 19.796], [0.918, 6.489, 14.25], [5.24, 4.552, 15.296], [9.575, 6.033, 15.686], [8.795, 0.877, 14.671], [9.206, 1.97, 11.973], [6.684, 10.574, 14.679], [3.075, 9.89, 16.464], [9.813, 4.089, 14.625], [0.631, 5.889, 18.916], [7.271, 5.957, 17.955], [1.244, 4.326, 13.827], [6.217, 2.05, 13.81], [3.54, 5.777, 16.275], [3.571, 3.758, 17.559], [0.838, 0.832, 16.337], [7.688, 9.501, 16.375], [4.388, 6.703, 14.412], [8.296, 2.852, 13.652], [4.157, 8.608, 13.331], [5.293, 4.595, 12.371], [5.975, 9.861, 12.717]]}, "notes_on_the_results": {"known_limit": "Where our DFT code holds a lanthanide's 4f shell in the core, it uses pslibrary's PAW files with an added f projector. That projector was set by agreement with VASP, so a repeat in VASP isn't wholly independent. "}, "run_times": ["melt and quench of 2 cells with the learned potential PET-MAD, 64 runs (165 atoms): 2,135 to 6,013 s each on 4 vCPUs (AMD EPYC, Intel Xeon).", "r²SCAN relaxation in our DFT code, 128 runs (165 atoms): 300 to 4,334 s each on 16 vCPUs (AMD EPYC, Intel Xeon).", "HSE06 single point in our DFT code, 4 runs (165 atoms): 596 to 1,143 s each on 16 vCPUs (AMD EPYC, Intel Xeon)."]}